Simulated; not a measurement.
{"formula": "K3CaV2O8", "space_group": "C2/m", "property": "Bader charges", "method": {"name": "r²SCAN, with Bader's analysis of the density", "program": "our DFT code", "known_error": "In our tests on over 100 crystals, our DFT code's and VASP's mean charges of an element differed by 0.01 e in the median, and by about 0.3 e at most, in perchlorates, where our DFT code's match a calculation with all the electrons."}, "notes": ["Sites are numbered by element in the order of the structure's list, and are given only where an element's atoms differ by 0.05 e or more.", "A Bader charge is not an oxidation state: in a salt it's usually smaller, and in an alloy it also counts how the atoms share the space.", "Our own script averages the atoms' charges, and gives any maximum of the density on a bond between two like atoms of a non-metal or metalloid to those atoms.", "The remaining notes are on the crystal's structure and ground state.", "Where the moments lie on non-metals, the gap in r²SCAN can be far narrower than a hybrid functional's.", "r²SCAN can choose the wrong magnetic order, or give one to a crystal that really has none."], "caution": "The crystal's structure or ground state is in some doubt; see the notes after the results.", "structure": {"cell": {"a": 10.201, "b": 5.901, "c": 7.507, "beta": 96.76}, "sites": [["K", "2a", 0, 0, 0], ["K", "4i", 0.3298, 0, 0.3258], ["Ca", "2c", 0, 0, 0.5], ["V", "4i", 0.3466, 0, 0.7687], ["O", "4i", 0.1796, 0, 0.7277], ["O", "4i", 0.3901, 0, 0.0008], ["O", "8j", 0.0951, 0.2653, 0.3283]], "relaxed_in": "r²SCAN", "starting_structure": "a calculated one from the Alexandria database"}, "values": {"mean_charges_e": {"K": 0.87, "Ca": 1.63, "V": 2.23, "O": -1.09}, "charges_of_unlike_sites_e": {"O1": -1.12, "O2": -0.89, "O3": -1.16}, "mean_basin_volumes_Å3": {"K": 19.4, "Ca": 11.7, "V": 7.5, "O": 17.4}}, "ground_state": {"method": "r²SCAN", "program": "our DFT code", "energy_above_hull_meV_per_atom": 50, "magnetic_order": "antiferromagnetic", "kind_of_order_is_decided_in_this_method": false}, "notes_on_the_results": {"notes": ["The remaining notes are on the crystal's structure and ground state.", "The crystal's relaxation began in space group P-3m1 with 14 atoms in the primitive cell, and didn't keep that symmetry.", "The magnetic order is undecided, since the lowest states are too close to rank with confidence.", "The gap depends on the order: in r²SCAN and on the same k-points, another state, with a net moment of 1.0 μB per formula unit, has a gap that is 0.18 eV narrower.", "Against the structure on which the magnetic orders were first compared, the lowest one's relaxation strains the crystal by up to 7.1% and shifts atoms by up to 0.59 Å."]}, "run_times": {"this_property": ["Our DFT code, r²SCAN single point with Bader charges (28 atoms, 144 k-points, spin-polarised): 1.8 min on 16 vCPUs (Intel Xeon)."]}}